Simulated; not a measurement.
{"formula": "CsKNaCl3", "space_group": "P2_1/m", "property": "relaxed structure and formation energy", "method": {"name": "r²SCAN+rVV10", "program": "dft"}, "notes": ["A learned potential took the relaxation's first steps, and DFT finished it. No distortion of lower symmetry was looked for, except any that an order of spins or orbitals brings, so the crystal may be unstable against one.", "The hull is built from a list of measured and predicted phases of these elements, in the same method. Most of those were relaxed by a learned potential and then loosely by DFT, which in a few left the potential's cell as it was.", "A label such as Cl1 counts that element's sites, in the structure's order.", "The formation energy is relative to bcc Cs, bcc K, bcc Na and Cl₂ molecules.", "Our list of phases has no other structure of this formula, so none was compared.", "The gap of a halide in r²SCAN+rVV10 is typically 25 to 35% too narrow, by our tests."], "caution": "Some of these results are doubtful; see the notes after them.", "structure": {"cell": {"a": 7.734, "b": 4.474, "c": 11.028, "beta": 102.64}, "sites": [["Cs", "2e", 0.3454, 0.25, 0.3182], ["K", "2e", 0.7618, 0.25, 0.053], ["Na", "2e", 0.1255, 0.25, 0.6432], ["Cl", "2e", -0.038, 0.25, 0.8369], ["Cl", "2e", 0.435, 0.25, 0.8296], ["Cl", "2e", 0.7922, 0.25, 0.4723]], "relaxed_in": "r²SCAN+rVV10", "before_relaxation": {"source": "a calculated one from the Alexandria database", "space_group": "P2_1/m", "cell": {"a": 8.685, "b": 4.906, "c": 10.336, "beta": 109.21}, "sites": [["Cs", "2e", 0.2314, 0.25, 0.2473], ["K", "2e", 0.6829, 0.25, 0.1198], ["Na", "2e", 0.1482, 0.25, 0.6232], ["Cl", "2e", 0.086, 0.25, 0.8653], ["Cl", "2e", 0.5028, 0.25, 0.8079], ["Cl", "2e", 0.8127, 0.25, 0.4697]]}}, "values": {"formation_energy_eV_per_atom": -2.221, "energy_above_hull_meV_per_atom": 38, "cohesive_energy_eV_per_atom": 3.35, "band_gap_eV": 5.27, "gap_is_direct": true, "least_direct_gap_eV": 5.27, "density_g_per_cm3": 2.69, "volume_Å3_per_atom": 31.02, "magnetic_order": "none", "dimensions_of_bonding": 3, "is_polar": false, "nearest_neighbours_Å": {"Na–Cl": 2.71, "K–Cl": 3.11, "Cs–Cl": 3.43}, "neighbours": {"Cs": "7 Cl at 3.43 to 3.54 Å", "K": "6 Cl at 3.11 to 3.15 Å [KCl₆ trigonal prism]", "Na": "5 Cl at 2.71 to 2.84 Å [NaCl₅ trigonal bipyramid]", "Cl1": "1 Na at 2.71 Å, 3 K (1 at 3.11 and 2 at 3.15 Å) and 2 Cs at 3.44 Å", "Cl2": "1 Na at 2.79 Å, 3 K (1 at 3.12 and 2 at 3.14 Å) and 2 Cs at 3.43 Å", "Cl3": "3 Na (2 at 2.72 and 1 at 2.84 Å) and 3 Cs (1 at 3.50 and 2 at 3.54 Å)"}, "shortest_distances_of_other_pairs_Å": {"K–Na": 3.96}, "lowest_mixture_of_other_formulas": [{"formula": "CsCl", "space_group": "Pm-3m", "share_of_atoms": 0.333, "formation_energy_eV_per_atom": -2.341, "structure_is_from": "the Materials Project"}, {"formula": "KCl", "space_group": "Fm-3m", "share_of_atoms": 0.333, "formation_energy_eV_per_atom": -2.288, "structure_is_from": "the Materials Project"}, {"formula": "NaCl", "space_group": "Fm-3m", "share_of_atoms": 0.333, "formation_energy_eV_per_atom": -2.147, "structure_is_from": "the Materials Project"}], "energy_above_that_mixture_meV_per_atom": 38}, "notes_on_the_results": {"notes": ["The crystal's relaxation moved far from the starting structure.", "Through its 5 Cl, Na shares edges with 2 Na, and corners with 2 Na (Na–Cl–Na 111°). That count leaves out Cs and K.", "No moments survive from a start with parallel spins.", "The band gap is direct, at Γ."], "on_the_method": {"known_error": "On compounds with a large volume per atom in our tests, it missed measured formation enthalpies by 0.06 eV per atom and volumes by 1.7% on average. Its competing phases and elements may have used any of our builds. Put on one zero, their energies agreed within 0.13 meV per atom in nine of ten, but about one magnetic run in fifty ended in another state."}}, "run_times": {"relaxation_and_ground_state": ["The learned potential PET-MAD, first guess at the structure, which DFT may not use (12 atoms): 14 s on 4 vCPUs (AMD EPYC).", "r²SCAN+rVV10 single point (12 atoms, 32 k-points, spin-polarised): 9 s on 4 vCPUs (AMD EPYC).", "r²SCAN+rVV10 single point (12 atoms, 100 k-points): 4 s on 16 vCPUs (AMD EPYC).", "r²SCAN+rVV10 relaxation, 2 runs (12 atoms): 3 s (30 k-points, 2 steps) and 12 s (32 k-points, 10 steps) on 16 vCPUs (AMD EPYC).", "r²SCAN+rVV10 single point with band energies (12 atoms, 30 k-points, bands at 68 k-points): 9 s on 16 vCPUs (Intel Xeon).", "r²SCAN+rVV10 single point with band energies (12 atoms, 30 k-points, bands at 5 k-points): 6 s on 4 vCPUs (AMD EPYC).", "Together these used 9.4 vCPU-minutes."]}}